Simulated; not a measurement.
{"formula": "NiCu3", "space_group": "I4/mmm", "property": "plasma frequency and Fermi velocity", "method": {"name": "r²SCAN", "program": "The DFT code and BoltzTraP2 26.3.1", "known_error": "In our tests on 28 metals, its plasma frequencies missed the measured ones by 13% in the median and were mostly too high, most of all in the magnets Fe and FeSn, at 1.7 and 2.6 times the measured."}, "notes": ["BoltzTraP2 interpolated the bands from 399 irreducible k-points. The sums over the Fermi surface are at 300 K, without spin–orbit coupling. The plasma frequency is Drude's, unscreened. All electrons are taken to have one mean free path λ, which isn't calculated. Correlations that make electrons heavier are left out."], "values": {"plasma_frequency_eV": 6.22, "rms_fermi_velocity_1e5_m_per_s": 6.37, "resistivity_times_mean_free_path_1e-16_ohm_m2": 8.27, "lowest_plasma_frequency_eV": 6.06, "highest_plasma_frequency_eV": 6.53, "resistivity_times_mean_free_path_along_best_axis_1e-16_ohm_m2": 7.33, "resistivity_times_mean_free_path_along_worst_axis_1e-16_ohm_m2": 8.83}, "structure": {"cell": {"a": 3.573, "c": 6.974}, "sites": [["Ni", "2a", 0, 0, 0], ["Cu", "2b", 0, 0, 0.5], ["Cu", "4d", 0, 0.5, 0.25]], "relaxed_in": "r²SCAN", "starting_structure": "a calculated one from the Alexandria database"}, "ground_state": {"method": "r²SCAN", "program": "dft", "energy_above_hull_meV_per_atom": 30, "magnetic_order": "none"}, "notes_on_the_results": {"notes": ["The plasma frequency is 6.06 eV in the ab plane and 6.53 along c, with a root mean square of 6.22.", "The resistivity times λ is 8.83 × 10⁻¹⁶ Ω m² in the ab plane and 7.33 along c, with a harmonic mean of 8.27."]}, "run_times": {"this_property": ["r²SCAN single point with band energies, 3 runs (4 atoms, 972 k-points): from 8 s (bands at 153 k-points) to 18 s (bands at 320 k-points) on 4 vCPUs, summing to 37 s.", "BoltzTraP2, band interpolation and Boltzmann transport, 2 runs (4 atoms, 5 bands): 10 s (153 irreducible k-points) and 12 s (399 irreducible k-points) on 4 vCPUs (Intel Xeon).", "Together these used 3.9 vCPU-minutes."]}}